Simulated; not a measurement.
{"formula": "Rb2CeNpS6", "space_group": "Fm-3m", "property": "refractive index and optical absorption", "method": {"name": "r²SCAN+rVV10 by independent particles, moved to HSE06's gap, without excitons, local fields, phonons or spin–orbit coupling", "program": "dft", "known_error": "We have no test on magnets, and in our tests on 54 other crystals with direct gaps over 1.2 eV, it missed the refractive index measured below the gap by 3% on average."}, "notes": ["Spin–orbit coupling, which is left out, splits a partly filled f shell, and may change the gap and this spectrum markedly.", "The onsets share the error of HSE06's gap. We have no test on such magnets, and in our tests on four magnetic dioxides of actinides HSE06 missed the measured gap by 0.3 eV on average.", "The remaining notes are on the crystal's structure and ground state.", "r²SCAN leaves the 4f electron of trivalent Ce at the Fermi level, which can make an insulator a metal. A partly filled 4f shell has several states in r²SCAN, and a calculation can end in one that is up to 0.1 eV per atom above the lowest.", "A partly filled 5f shell has several states in r²SCAN, and a calculation can end in one that is up to 0.1 eV per atom above the lowest, with another gap and another ranking of the magnetic orders.", "The ground state's moments on neptunium are the spins alone, without the orbital moments that spin–orbit coupling brings. The real moments on neptunium, and their order, may be quite different, or they may vanish.", "r²SCAN puts the filled 5f levels of neptunium too high and the empty ones too low, so the real gap may be much wider than r²SCAN's.", "With spin–orbit coupling a gap in r²SCAN+rVV10 is usually too narrow, so it needn't be nearer the real one than the gap without.", "r²SCAN+rVV10 can choose the wrong magnetic order, or give one to a crystal that really has none."], "caution": "Some of these results are doubtful; see the notes after them.", "values": {"refractive_index_at_long_wavelengths": 3.36, "electronic_permittivity": 11.3, "refractive_index_at_589_nm": 2.24, "abbe_number": null, "onset_of_direct_absorption_at_1_per_μm_eV": 0.82, "onset_above_band_gap_eV": 0.02, "onset_of_direct_absorption_at_10_per_μm_eV": 0.91, "direct_absorption_at_589_nm_per_μm": 17, "efficiency_of_an_ideal_solar_cell_0.5_μm_thick_by_direct_absorption_percent": 25.4}, "structure": {"cell": {"a": 10.404}, "sites": [["Rb", "8c", 0.25, 0.25, 0.25], ["Ce", "4a", 0, 0, 0], ["Np", "4b", 0.5, 0.5, 0.5], ["S", "24e", 0.2577, 0, 0]], "relaxed_in": "r²SCAN+rVV10", "starting_structure": "a calculated one from the Alexandria database"}, "ground_state": {"method": "r²SCAN+rVV10", "program": "dft", "energy_above_hull_meV_per_atom": 146, "magnetic_order": "antiferromagnetic"}, "notes_on_the_results": {"notes": ["Every transition is moved up by 0.34 eV, which makes the least direct gap 0.81 eV, as in HSE06. That is also its band gap, to within 0.02 eV.", "The transition across r²SCAN+rVV10's least direct gap is weak: its Kane energy 2|p|²/m is 0.31 eV, as a mean over polarisations. That is summed over the 3 transitions within about 0.03 eV of the lowest. The first transition at that point whose mean Kane energy is 1 eV or more lies 0.24 eV higher.", "The polarisations' onsets lie close together: their spread, from where one reaches 1 per μm to where all do, is 0.03 eV.", "Up to 8 eV, the mean ε₂, smoothed by 0.1 eV, has peaks of 12 at 1.1 eV, 7.6 at 3.8 eV and 3.5 at 6.3 eV.", "Light of 589 nm lies above the direct gap, so the index there is the real part of a complex one, which we haven't tested and which can change fast with the wavelength. The mean index rises by 0.3998 from 656 to 486 nm, for an Abbe number of 3.1, which doesn't count, since the crystal absorbs at or near those wavelengths.", "Sunlight (AM1.5G) offers 54.5 mA/cm² above the band gap of 0.80 eV, of which a film 500 nm thick on a mirror, with no reflection at its front, absorbs 53.4. With only the radiative loss of a perfect absorber with that gap, a film's efficiency would be 25.4%.", "In a magnet one shift for all transitions is crude, and those within an ion's own shell, which colour many such crystals, are missing. Its magnetic order, with its orbitals, has less symmetry than the given structure, and so adds to any difference between polarisations. Domains, or warmth, would average that part out. With Np, spin–orbit coupling could lower the edge by anything from almost nothing to about 1.2 eV, and no value from this spectrum is corrected for that. If p, d or f levels of Np form a band edge, spin–orbit coupling mixes them, which can brighten a weak or forbidden transition, though not one that parity forbids. r²SCAN+rVV10 misplaces the f levels of Ce and Np, so the transitions from or to them are unreliable.", "The order of its spins splits polarisations that the given structure makes alike, so the spread of the onsets is unsure, and the birefringence may owe something to that order.", "The remaining notes are on the crystal's structure and ground state.", "Its Ce comes out tetravalent, with no moment, which is doubtful in a compound without N, O, F or Cl: in our tests Ce was trivalent in all 30 such compounds that had a gap and a measured structure, though most of their formulas ask for that. So the real crystal, if it exists, may have moments on Ce, and then a narrower gap or none, whatever the method's usual error."]}, "run_times": {"this_property": ["HSE06 single point with band energies (20 atoms, 16 k-points, bands at 2 k-points, spin-polarised): 5.8 min on 16 vCPUs (Intel Xeon).", "HSE06 single point with band energies (20 atoms, 16 k-points, bands at 2 k-points, spin-polarised): 3.9 min on 32 vCPUs (Intel Xeon).", "PBEsol+U single point, 2 runs (20 atoms, 4 k-points, spin-polarised): 26 to 74 s each on 4 vCPUs (Intel Xeon).", "PBEsol+U search for the lowest filling of the orbitals (20 atoms, 4 k-points, spin-polarised, light settings): 85 s on 4 vCPUs (Intel Xeon).", "r²SCAN+rVV10 single point with independent-particle optics, 2 runs (20 atoms, 64 k-points, spin-polarised): 52 s (1 k-point for the optics, 74 empty bands) and 13 min (148 empty bands, k·p interpolation between the k-points) on 16 vCPUs (Intel Xeon).", "Together these used 7.6 vCPU-hours."]}}